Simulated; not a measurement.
{"formula": "Cd2B2O5", "space_group": "P-1", "property": "point defect", "of": {"defect": "Li on Cd's site", "site": ["Cd", "2i", 0.2257, 0.3473, 0.0924]}, "method": {"name": "r²SCAN supercell at one k-point, searched from several starting structures in PBEsol, relaxed in VASP, given its energies by single points in our DFT code, corrected for its size, and set against HSE06's band edges", "program": "VASP 6.6.1 for the supercells' structures, with our DFT code for their energies, our DFT code for the band edges and the permittivity, and pydefect 0.10.1 for the correction", "known_error": "Twenty-four acceptors' levels were 0.26 eV from measured ones on average, and mostly too deep, and localised holes were up to 0.8 eV too deep; formation energies were 0.5 eV off for Schottky and Frenkel pairs, nearly all in halides, and a like calculation of neutral oxygen vacancies was 0.8 eV off. All those tests but the oxygen vacancies' had VASP's energies for the supercells, and not our DFT code's. The cells weren't relaxed again in our DFT code, which would usually change the energies only slightly. A capture's relaxation and emission peak are more sensitive to that."}, "notes": ["Charges from +1 to −1 were calculated, in a supercell of 90 atoms whose images lie 9.5 Å apart. There, at one mean-value k-point, away from Γ, VASP relaxed nine defect structures with PBEsol, and then, with r²SCAN, the best at each charge that the defect held. A relaxation stops, often at its first step in the second functional, once it is predicted to gain under 4 meV more in the first or 8 meV in the second, and that gain is counted. One that runs out of steps may have up to 50 meV left. The size correction (after Kumagai and Oba) uses a static permittivity of 7.3 to 11.0 by axis. Of two sites it is on the one that is lowest at a charge of −1, by 0.00 eV in PBEsol. Its other charges were started only there, and on another site its levels may differ.", "The remaining notes are on the crystal's structure and ground state.", "The gap in r²SCAN is typically 20 to 30% too narrow, by our tests."], "caution": "Some of these results are doubtful; see the notes after them.", "structure": {"cell": {"a": 3.45, "b": 6.372, "c": 9.965, "alpha": 105.72, "beta": 90.78, "gamma": 91.82}, "sites": [["Cd", "2i", 0.2257, 0.3473, 0.0924], ["Cd", "2i", 0.2495, 0.7764, 0.6255], ["B", "2i", 0.3227, 0.8745, 0.1813], ["B", "2i", 0.3284, 0.3274, 0.656], ["O", "2i", 0.2007, 0.0802, 0.1981], ["O", "2i", 0.2569, 0.2922, 0.5177], ["O", "2i", 0.2713, 0.705, 0.0645], ["O", "2i", 0.2737, 0.524, 0.7495], ["O", "2i", 0.4767, 0.1527, 0.6999]], "relaxed_in": "r²SCAN", "starting_structure": "a measured one from the Crystallography Open Database"}, "values": {"host_band_gap_eV": 4.36, "stable_charges": [0, -1], "further_charges_may_be_stable": true, "transition_levels": [{"charges": "0/-1", "above_valence_band_eV": 1.41, "below_conduction_band_eV": 2.95, "kind": "hole localised at the defect"}], "formation_energy_with_fermi_level_at_valence_band_top_eV": {"0": 1.88, "-1": 3.28}, "formation_energy_with_fermi_level_in_mid_gap_eV": 1.11, "growth_for_these_energies": {"favours_the_defect": "most", "chemical_potentials_from_elements_at_0_K_eV": {"Li": -3.08, "Cd": -1.53}, "in_equilibrium_with": ["O₂ gas at 1000 K and 1 bar", "solid LiBO₂ from the Materials Project"]}, "unpaired_electrons": {"0": 1, "-1": 0}, "capture_of_a_carrier": {"charge_before": 0, "captures": "electron", "zero_phonon_line_eV": 2.95, "relaxation_energy_eV": 1.25, "mean_phonon_energy_meV": 89, "huang_rhys_factor": null, "classical_barrier_to_nonradiative_capture_eV": 0.58, "emission_peak_if_radiative_eV": 1.7, "emission_width_at_300_K_eV": 0.81}}, "ground_state": {"method": "r²SCAN", "program": "our DFT code", "energy_above_hull_meV_per_atom": 0, "magnetic_order": "none"}, "notes_on_the_results": {"notes": ["Aligned by the mean electrostatic potential, HSE06's valence-band top lies 0.82 eV below r²SCAN's, and its conduction-band bottom 0.38 eV above r²SCAN's, whose gap is 3.16 eV with the supercell's settings. Unless it is said below, a deep level stays put while those edges move, so its depth changes by that edge's shift.", "The formation energies and levels are from single points in our DFT code with r²SCAN, at the same k-point, on the structures that VASP relaxed: the perfect cell's and the defect's at charges of 0 and −1, and also as the trapped hole distorts it. The elements' energies are our DFT code's too, as the chemical potentials are. The structures, the spins, the orbitals that decide which states count and the relaxation that follows a capture are VASP's. So are r²SCAN's own gap and band edges above, and the energy by which the perfect crystal traps a carrier, which therefore compares only roughly with the energies here.", "At the level (0/−1) the hole is localised on a single O (one with 1 B, 2 Cd and 1 Li neighbours). Its energy is taken from the orbital that it empties, in the distorted cell with that orbital filled, since r²SCAN would spread it out, and moves with the valence-band top from r²SCAN to HSE06. It isn't known whether the defect can turn positive, since no starting structure put a second hole into the first one's distortion.", "At a charge of −1, it has 6 O at 2.15 to 2.37 Å, where Cd had 6 O at 2.23 to 2.37 Å. At a charge of 0 the defect has the localised hole. 74% of its orbital is on one O, with 12% on another O nearby. The first O's bond to B, of 1.34 Å, lengthens by 0.03 Å, its bond to Li, of 2.15 Å, lengthens by 0.23 Å, and its 2 bonds to Cd, of 2.35 to 2.50 Å, lengthen by between 0.30 and 0.32 Å. The O moves 0.24 Å relative to those neighbours.", "At a charge of 0 the defect can capture an electron from the conduction-band bottom, which frees 2.95 eV. The atoms then move, by 3.7 amu^½ Å in mass-weighted distance, and give 1.25 eV to phonons, so the emission peaks at 1.70 eV. Of that relaxation, 0.36 eV is the correction for the cell's size, mostly for the ions' polarisation beyond it. The motion and its forces are only those within the cell. By the forces that set off that motion, the phonons' mean energy is 89 meV, and so the Huang–Rhys factor is 14. That makes the band 0.79 eV wide at half its height in the cold, and 0.81 eV at 300 K. The two states' parabolas cross 0.58 eV up, which is the classical barrier to capture without light. Any error in HSE06's gap passes into these energies. Stiff modes rule the phonons' mean energy, and far softer ones the atoms' motion, so that Huang–Rhys factor can't be trusted. In our tests in GaN, this method's emission peaks were 0.15 to 0.9 eV too low.", "By this method a hole also traps itself in the perfect crystal, by 0.81 eV, so no more than the rest of its depth binds it to the defect.", "O₂ is taken as no richer than at 1000 K and 1 bar, and all else is at 0 K. With the Fermi level less than 1.07 eV below the conduction-band bottom its energy is below zero, so it would form until it had pushed the Fermi level back.", "Only the nearest neighbours are listed, so longer bonds may be left out. HSE06 often makes so wide a gap too narrow, by a few tenths of an eV or, in the widest, by over 2 eV, so levels may lie further from one edge or both than is given, and one just inside the true gap may be missed. The edges' error also passes into the formation energies of charged states, and of those with a shallow or localised carrier."]}, "run_times": {"this_property": ["Our DFT code, r²SCAN single point (18 atoms, 48 k-points): 14 s on 4 vCPUs (Intel Xeon 6975P-C).", "Our DFT code, HSE06 single point with band energies (18 atoms, 30 k-points, bands at 1 k-point): 91 s on 16 vCPUs (Intel Xeon).", "Our DFT code, r²SCAN single point with band energies (18 atoms, 96 k-points, bands at 4 k-points): 32 s on 4 vCPUs (Intel Xeon 6975P-C).", "Our DFT code, r²SCAN DFPT Γ-point phonons, permittivity and Born charges with their ground state (18 atoms, 48 k-points, further k-points of its own for the field's response): 6 s on one H100 GPU.", "pydefect, finite-size charge corrections, 18 runs: 1 to 6 s each on 4 vCPUs (AMD EPYC), summing to 56 s.", "Our DFT code, r²SCAN single point, 4 runs (90 atoms, 1 k-point): from 1.7 min (charged cell) to 3.8 min (spin-polarised) on 4 vCPUs (Intel Xeon), summing to 8.9 min.", "Our DFT code, r²SCAN single point with band energies (18 atoms, 96 k-points, bands at 15 k-points): 23 s on 4 vCPUs (Intel Xeon).", "Its runs, timed or not, include those on the perfect crystal, and any on an element, but not those behind its hull of competing phases."]}}